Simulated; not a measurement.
{"formula": "C12H8Ca2O6", "space_group": "P2_1/c", "property": "electric field gradients and quadrupole couplings", "method": {"name": "r²SCAN+rVV10", "program": "dft", "known_error": "In our tests on 74 crystals, 83 quadrupole couplings of various elements lay typically 10% from the measured ones, and within 25% four times in five, though small ones can be far off."}, "notes": ["The gradients are for atoms at rest. Vzz is the tensor's principal value of largest size. A coupling is the size of eQVzz/h, for the isotope's tabulated quadrupole moment Q (Stone, IAEA, INDC(NDS)-0833, 2021). A site's number counts its element's sites in the structure's order.", "Our tests had no ²H. Where water or a CH₃, NH₃ or NH₄ group turns, a measured coupling is an average, and can be far smaller.", "The remaining notes are on the crystal's structure and ground state.", "The gap in r²SCAN+rVV10 is typically 20 to 30% too narrow, by our tests."], "values": {"sites": {"Ca": {"Vzz_1e21_V_per_m2": 3.53, "asymmetry": 0.7, "isotope": "43Ca", "quadrupole_coupling_size_MHz": 3.48, "highest_NQR_line_MHz": 0.707}, "H1": {"Vzz_1e21_V_per_m2": 4.62, "asymmetry": 0.0, "isotope": "2H", "quadrupole_coupling_size_MHz": 0.319, "highest_NQR_line_MHz": 0.24}, "H2": {"Vzz_1e21_V_per_m2": 2.83, "asymmetry": 0.04, "isotope": "2H", "quadrupole_coupling_size_MHz": 0.195, "highest_NQR_line_MHz": 0.149}, "H3": {"Vzz_1e21_V_per_m2": 2.81, "asymmetry": 0.04, "isotope": "2H", "quadrupole_coupling_size_MHz": 0.195, "highest_NQR_line_MHz": 0.148}, "H4": {"Vzz_1e21_V_per_m2": 2.83, "asymmetry": 0.06, "isotope": "2H", "quadrupole_coupling_size_MHz": 0.196, "highest_NQR_line_MHz": 0.15}, "C1": {"Vzz_1e21_V_per_m2": 3.99, "asymmetry": 0.37}, "C2": {"Vzz_1e21_V_per_m2": 2.53, "asymmetry": 0.44}, "C3": {"Vzz_1e21_V_per_m2": 3.11, "asymmetry": 0.21}, "C4": {"Vzz_1e21_V_per_m2": 3.41, "asymmetry": 0.12}, "C5": {"Vzz_1e21_V_per_m2": 3.02, "asymmetry": 0.24}, "C6": {"Vzz_1e21_V_per_m2": 3.0, "asymmetry": 0.09}, "O1": {"Vzz_1e21_V_per_m2": 13.4, "asymmetry": 0.05, "Vzz_axis": "towards a neighbouring H", "isotope": "17O", "quadrupole_coupling_size_MHz": 8.31, "highest_NQR_line_MHz": 2.49}, "O2": {"Vzz_1e21_V_per_m2": -12.7, "asymmetry": 0.66, "Vzz_axis": "at 88° to its shortest bond (to C)", "isotope": "17O", "quadrupole_coupling_size_MHz": 7.88, "highest_NQR_line_MHz": 2.2}, "O3": {"Vzz_1e21_V_per_m2": -13.5, "asymmetry": 0.47, "Vzz_axis": "at 87° to its shortest bond (to C)", "isotope": "17O", "quadrupole_coupling_size_MHz": 8.36, "highest_NQR_line_MHz": 2.41}}}, "structure": {"cell": {"a": 12.527, "b": 7.66, "c": 5.79, "beta": 95.12}, "sites": [["Ca", "4e", 0.0484, 0.1211, 0.2795], ["H", "4e", 0.1203, 0.725, 0.9843], ["H", "4e", 0.2465, 0.5963, 0.7153], ["H", "4e", 0.3733, 0.1429, 0.6287], ["H", "4e", 0.4294, 0.6559, 0.892], ["C", "4e", 0.1894, 0.0717, 0.8084], ["C", "4e", 0.2998, 0.0264, 0.9089], ["C", "4e", 0.3156, 0.5589, 0.6261], ["C", "4e", 0.3866, 0.0757, 0.7937], ["C", "4e", 0.4172, 0.5917, 0.7247], ["C", "4e", 0.4921, 0.0423, 0.8896], ["O", "4e", 0.0582, 0.6626, 0.9184], ["O", "4e", 0.1106, 0.027, 0.9192], ["O", "4e", 0.1784, 0.1581, 0.6227]], "relaxed_in": "r²SCAN+rVV10", "starting_structure": "a measured one from the Crystallography Open Database"}, "ground_state": {"method": "r²SCAN+rVV10", "program": "dft", "energy_above_hull_meV_per_atom": 125, "magnetic_order": "none"}, "notes_on_the_results": {"notes": ["By Löwdin's projections, O1's p orbital along the axis of Vzz holds 1.47 electrons, and the two across it 1.82 each on average; O2's p orbital along the axis of Vzz holds 1.82 electrons, and the two across it 1.51 each on average; O3's p orbital along the axis of Vzz holds 1.83 electrons, and the two across it 1.51 each on average. These counts move charge from anions to cations, so they compare only between sites with like neighbours, and to about 0.03 electron. In our tests such counts followed large changes of a gradient, but not always those of about 10%."]}, "run_times": {"this_property": ["r²SCAN+rVV10 single point with electric field gradients (56 atoms, 72 k-points): 24 s on 16 vCPUs (AMD EPYC).", "r²SCAN+rVV10 single point (56 atoms, 72 k-points): 31 s on 16 vCPUs (AMD EPYC).", "Together these used 15 vCPU-minutes."]}}